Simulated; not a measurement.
{"formula": "V5Ru6Si", "space_group": "P2/m", "property": "magnetic ground state among collinear orders", "method": {"name": "r²SCAN", "program": "dft", "known_error": "On metals of V to Ni other than oxides and halides in our tests, it told rightly whether a magnet has a net moment or is an antiferromagnet in 82 of 96, made strong magnets' net moments 14% too large on average, and gave moments to 13 of 22 that have no magnetic order. Its competing phases and elements may have used any of our builds. Put on one zero, their energies agreed within 0.13 meV per atom in nine of ten, but about one magnetic run in fifty ended in another state."}, "notes": ["The moments are spins alone, and a site's is that within a sphere whose radius is about 0.4 of its atom's shortest bond.", "A label such as V1 counts that element's sites, in the structure's order.", "Plain r²SCAN's moments in the antiferromagnetic metals that we tested were about right where the measured ones are large, but 1 to 2 μB too high where those are about 2 μB or less. Plain r²SCAN also gives moments, small or large, to many metals that have no magnetic order."], "caution": "Some of these results are doubtful; see the notes after them.", "values": {"magnetic_order": "antiferromagnetic", "kind_of_order_is_decided_in_this_method": true, "net_moment_μB_per_formula_unit": 0.0, "site_moments_μB": {"V1": [0.05, -0.05], "V2": [0.68, -0.68], "V3": [0.7, -0.7]}, "list_of_orders": [{"order": "parallel spins (0.4 to 1.1 μB on V)", "energy_meV_per_magnetic_atom": 0}, {"order": "spins opposed in 1/4 of the V2–V2 pairs at 2.91 Å, none of the V2–V3 pairs at 2.97 Å and none of the V1–V1 pairs at 5.95 Å", "energy_meV_per_magnetic_atom": 31}, {"order": "the ground state's order (spins opposed in half of the V2–V2 pairs at 2.91 Å and none of the V2–V3 pairs at 2.97 Å)", "energy_meV_per_magnetic_atom": 32}, {"order": "spins opposed in all of the V2–V2 pairs at 2.91 Å, none of the V2–V3 pairs at 2.97 Å and none of the V1–V1 pairs at 5.95 Å", "energy_meV_per_magnetic_atom": 36}]}, "structure": {"cell": {"a": 4.248, "b": 5.827, "c": 6.643, "beta": 105.24}, "sites": [["V", "1a", 0, 0, 0], ["V", "2m", 0.3578, 0, 0.6521], ["V", "2n", 0.3595, 0.5, 0.6553], ["Ru", "2j", 0.5, 0.2515, 0], ["Ru", "4o", 0.1285, 0.2515, 0.3168], ["Si", "1b", 0, 0.5, 0]], "relaxed_in": "r²SCAN", "starting_structure": "a calculated one from the Alexandria database"}, "ground_state": {"method": "r²SCAN", "program": "dft", "energy_above_hull_meV_per_atom": 1}, "notes_on_the_results": {"notes": ["By their coarse meshes of k-points, the list's energies can be several meV off.", "The crystal's relaxation began in space group Cmmm with 12 atoms in the primitive cell, and didn't keep that symmetry.", "Spins are parallel out to 2.91 Å, and opposed in all of the V2–V2 pairs at 3.18 Å and in all of the V3–V3 pairs at 3.21 Å. The spins form alternating (101) layers, 3.1 Å apart.", "This is the lowest state found from 27 collinear starts. The list's distances and energies, per magnetic atom, are from rougher runs with fewer k-points, on the structure relaxed from parallel spins. With the two compared states relaxed and with the full k-points, this state lies 6.7 meV per magnetic atom below parallel spins. The list leaves out further states, from +33 up. The atoms that count as magnetic here are 4/5 of the V.", "This order ends lower than in the list, after a relaxation that strains the crystal by up to 4.0% and shifts atoms by up to 0.14 Å."]}}